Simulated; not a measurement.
{"formula": "Ti5Mn4Ru", "space_group": "P4/mmm", "property": "orbital make-up of the electronic states", "method": {"name": "r²SCAN, with Löwdin's projections of the states", "program": "our DFT code", "known_error": "In our tests on 61 crystals, our DFT code and VASP agreed within 0.05 eV on a centre and 1 point on a share nine times in ten, but another choice of orbitals often changes a share by 10 to 60% of itself, and typically moves a centre by 0.1 eV, or by 0.3 for an early metal's d and 0.7 for a metal's p."}, "notes": ["Our DFT code projects the states on free atoms' orbitals, made orthogonal by Löwdin's method, and our own script averages over energy, so counts and shares are approximate.", "A shell's centre is the mean energy of the middle 80% of its filled states, over all its element's atoms, and its marks are the means around their 10% and 90% points. Its count includes its share of the bonds, so a formally empty shell has one too.", "Energies are from the Fermi level, and states are counted down to −12 eV, or −17 for Ti 3d. A shell may have gaps between its marks, so its centre is a mean and needn't be a level. Weight in a distant band can pull a mark far out, and the centre too.", "Densities of states are of both spins, and are converged to about 5%, except beside narrow peaks and in dips. Those at the Fermi level are averaged over about 0.1 eV, so beside a steep edge they take in its tail.", "The rest of the states lies in shells that aren't named, such as most elements' outer s, or in no orbital, as between the atoms. Most metals' empty p shells aren't projected on, so their neighbours' counts and shares take in part of that weight.", "The remaining notes are on the crystal's structure and ground state.", "r²SCAN can give a metal moments that are too large, or that the real one lacks, and can choose the wrong order."], "caution": "The crystal's structure or ground state is in some doubt; see the notes after the results.", "values": {"filled_shells": {"Ti 3d": {"electrons_per_atom": 2.9, "centre_eV": -1.86, "lower_mark_eV": -3.6, "upper_mark_eV": -0.4}, "Mn 3d": {"electrons_per_atom": 5.9, "centre_eV": -1.91, "lower_mark_eV": -3.2, "upper_mark_eV": -0.5}, "Ru 4d": {"electrons_per_atom": 7.4, "centre_eV": -2.8, "lower_mark_eV": -4.2, "upper_mark_eV": -1.3}}, "states_at_the_fermi_level_per_eV_per_atom": 0.76, "mean_states_per_eV_per_atom_in_ranges_from_the_fermi_level": {"−1.5 to 0 eV": 1.15, "−0.3 to 0 eV": 0.88, "0 to 0.3 eV": 0.68, "0 to 1.5 eV": 0.76}, "shares_at_the_fermi_level_percent": {"Mn 3d": 46, "Ti 3d": 36, "Ru 4d": 2, "the rest": 16}, "states_at_the_fermi_level_per_eV_per_atom_of_its_element": {"Ti 3d": 0.55, "Mn 3d": 0.88, "Ru 4d": 0.18}}, "structure": {"cell": {"a": 3.033, "c": 15.149}, "sites": [["Ti", "1a", 0, 0, 0], ["Ti", "2g", 0, 0, 0.201], ["Ti", "2g", 0, 0, 0.3985], ["Mn", "2h", 0.5, 0.5, 0.1003], ["Mn", "2h", 0.5, 0.5, 0.2982], ["Ru", "1d", 0.5, 0.5, 0.5]], "relaxed_in": "r²SCAN", "starting_structure": "a calculated one from the Alexandria database"}, "ground_state": {"method": "r²SCAN", "program": "our DFT code", "energy_above_hull_meV_per_atom": 2, "magnetic_order": "ferrimagnetic", "kind_of_order_is_decided_in_this_method": false}, "notes_on_the_results": {"notes": ["Within 1.5 eV of the Fermi level the density of states, per eV and atom and averaged over about 0.1 eV, is highest (1.43) at the lower end of that range. Within 1.5 eV of the Fermi level it is lowest (0.62) at +0.85 eV.", "The remaining notes are on the crystal's structure and ground state.", "The magnetic order is undecided, since the lowest states are too close to rank with confidence."]}, "run_times": {"this_property": ["Our DFT code, r²SCAN single point with density of states (10 atoms, 432 k-points, 2,420-point k-mesh for the density of states, spin-polarised): 45 s on 16 vCPUs (AMD EPYC)."]}}